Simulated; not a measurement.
{"formula": "Rb3PbGe2Cl9", "space_group": "P-3m1", "property": "relaxed structure and formation energy", "method": {"name": "r²SCAN+rVV10", "program": "our DFT code"}, "notes": ["A learned potential took the relaxation's first steps, and DFT finished it. No distortion of lower symmetry was looked for, except any that an order of spins or orbitals brings, so the crystal may be unstable against one.", "The values with spin–orbit coupling rest on a further run, with no atom moved. All the others leave it out. In our tests on six compounds, our DFT code and VASP differed by 0.01 eV per atom on average in the coupling's effect on the formation energy.", "The hull is built from a list of measured and predicted phases of these elements, in the same method. Most of those were relaxed by a learned potential and then loosely by DFT, which in a few left the potential's cell as it was.", "Without spin–orbit coupling, which lowers free atoms of Tl, Pb, Bi and Po, the cohesive energy is too high.", "A label such as Rb1 counts that element's sites, in the structure's order.", "The formation energy is relative to bcc Rb, fcc Pb, diamond Ge and Cl₂ molecules.", "Our list of phases has no other structure of this formula, so none was compared.", "Without spin–orbit coupling, the gap in r²SCAN+rVV10 of a compound of Pb, Bi or Po can be far wider than the real one, as it is in PbTe and Bi₂Te₃.", "With spin–orbit coupling a gap in r²SCAN+rVV10 is usually too narrow, so it needn't be nearer the real one than the gap without."], "structure": {"cell": {"a": 7.495, "c": 9.353}, "sites": [["Rb", "1a", 0, 0, 0], ["Rb", "2d", "1/3", "2/3", 0.3052], ["Pb", "1b", 0, 0, 0.5], ["Ge", "2d", "1/3", "2/3", 0.8404], ["Cl", "3e", 0.5, 0, 0], ["Cl", "6i", 0.1721, 0.8279, 0.6805]], "relaxed_in": "r²SCAN+rVV10", "before_relaxation": {"source": "a calculated one from the Alexandria database", "space_group": "P-3m1", "cell": {"a": 7.623, "c": 9.57}, "sites": [["Rb", "1a", 0, 0, 0], ["Rb", "2d", "1/3", "2/3", 0.2945], ["Pb", "1b", 0, 0, 0.5], ["Ge", "2d", "1/3", "2/3", 0.838], ["Cl", "3e", 0.5, 0, 0], ["Cl", "6i", 0.1715, 0.8285, 0.6813]]}}, "values": {"formation_energy_eV_per_atom": -1.586, "energy_above_hull_meV_per_atom": 64, "cohesive_energy_eV_per_atom": 3.29, "band_gap_eV": 1.25, "gap_is_direct": true, "least_direct_gap_eV": 1.25, "density_g_per_cm3": 3.39, "volume_Å3_per_atom": 30.33, "magnetic_order": "none", "formation_energy_with_spin_orbit_eV_per_atom": -1.566, "band_gap_with_spin_orbit_eV": 0.64, "least_direct_gap_with_spin_orbit_eV": 0.64, "dimensions_of_bonding": 3, "is_polar": false, "nearest_neighbours_Å": {"Ge–Cl": 2.57, "Pb–Cl": 2.8, "Rb–Cl": 3.58}, "neighbours": {"Rb1": "12 Cl (6 at 3.73 and 6 at 3.75 Å) [RbCl₁₂ cuboctahedron]", "Rb2": "12 Cl (3 at 3.58, 6 at 3.75 and 3 at 4.09 Å) [RbCl₁₂ cuboctahedron]", "Pb": "6 Cl at 2.80 Å [PbCl₆ octahedron]", "Ge": "6 Cl (3 at 2.57 and 3 at 2.63 Å) [GeCl₆ octahedron]", "Cl1": "2 Ge at 2.63 Å (180° apart) and 4 Rb (2 at 3.58 and 2 at 3.75 Å)", "Cl2": "1 Ge at 2.57 Å, 1 Pb at 2.80 Å (Ge–Cl–Pb 178°) and 4 Rb (1 at 3.73, 2 at 3.75 and 1 at 4.09 Å)"}, "lowest_mixture_of_other_formulas": [{"formula": "RbGeCl3", "space_group": "P2_1/m", "share_of_atoms": 0.667, "formation_energy_eV_per_atom": -1.565, "structure_is_from": "the Materials Project"}, {"formula": "RbPb2Cl5", "space_group": "P2_1/c", "share_of_atoms": 0.213, "formation_energy_eV_per_atom": -1.698, "structure_is_by_analogy": true}, {"formula": "Rb3PbCl5", "space_group": "Pnma", "share_of_atoms": 0.12, "formation_energy_eV_per_atom": -2.031, "structure_is_from": "the Materials Project"}], "energy_above_that_mixture_meV_per_atom": 64}, "notes_on_the_results": {"notes": ["Through its 6 Cl, Pb shares corners with 6 Ge. Through its 6 Cl, Ge shares corners with 3 Pb and 3 Ge (Ge–Cl–Ge 180°). That count leaves out Rb.", "No moments survive from a start with parallel spins.", "The band gap is direct, at A."], "on_the_method": {"known_error": "On compounds with a large volume per atom in our tests, it missed measured formation enthalpies by 0.06 eV per atom and volumes by 1.7% on average. Its competing phases and elements may have used any of our builds. Put on one zero, their energies agreed within 0.13 meV per atom in nine of ten, but about one magnetic run in fifty ended in another state."}}, "run_times": {"relaxation_and_ground_state": ["The learned potential PET-MAD, first guess at the structure, which DFT may not use (15 atoms): 8 s on 4 vCPUs (AMD EPYC).", "Our DFT code, r²SCAN+rVV10 single point, 2 runs (15 atoms, 18 k-points): 10 s and 11 s (spin-polarised) on 4 vCPUs (Intel Xeon).", "Our DFT code, r²SCAN+rVV10 relaxation (15 atoms, 18 k-points, 6 steps): 21 s on 4 vCPUs (Intel Xeon).", "Our DFT code, r²SCAN+rVV10 relaxation (15 atoms, 100 k-points, 3 steps): 13 s on 16 vCPUs (Intel Xeon).", "Our DFT code, r²SCAN+rVV10 single point with band energies (15 atoms, 18 k-points, bands at 24 k-points): 16 s on 16 vCPUs (Intel Xeon).", "Our DFT code, r²SCAN+rVV10 single point with band energies (15 atoms, 18 k-points, bands at 3 k-points): 12 s on 4 vCPUs (Intel Xeon).", "Our DFT code, r²SCAN+rVV10+SOC single point with band energies, 2 runs (15 atoms, 18 k-points): 14 s (with a search for the band edges over many further k-points) and 19 s (bands at 7 k-points) on 16 vCPUs (Intel Xeon).", "Together these used 21 vCPU-minutes."]}}